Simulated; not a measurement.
{"formula": "CaTa4O11", "space_group": "P6_322", "property": "surface energy and band edges", "of": {"face": "(1 0 -1 2)", "termination": "O (out of 5 O), with O at 0.22 Å, O at 1.39 Å, Ta2O at 1.56 Å, 4 O (out of 5 O) at 1.99 Å and CaTa at 2.35 Å beneath it as cut"}, "method": {"name": "r²SCAN on a slab", "program": "dft"}, "notes": ["The cut isn't flat, but goes round some atoms.", "The cut breaks 13.8 Ta–O (1.98 to 2.46 Å) and 7.9 Ca–O (2.46 to 2.65 Å) bonds per nm², for the two new faces together.", "The slab is bare and stoichiometric. A learned potential (PET-OMat) chose its cut and starting positions, from which r²SCAN relaxed it, with its middle held.", "The values leave out spin–orbit coupling.", "The remaining notes are on the crystal's structure and ground state.", "In a wide-gap oxide of Ti, V, Nb, Ta, Mo or W, the gap in r²SCAN is typically 0 to 15% below the measured edge of absorption, by our tests.", "With spin–orbit coupling a gap in r²SCAN is usually too narrow, so it needn't be nearer the real one than the gap without."], "caution": "Some of these results are doubtful; see the notes after them.", "values": {"surface_energy_J_per_m2": null, "ionisation_energy_eV": null, "electron_affinity_eV": null}, "structure": {"cell": {"a": 6.221, "c": 12.287}, "sites": [["Ca", "2c", "1/3", "2/3", 0.25], ["Ta", "2d", "1/3", "2/3", 0.75], ["Ta", "6g", 0.6415, 0, 0], ["O", "4f", "1/3", "2/3", 0.034], ["O", "6g", 0.2457, 0, 0], ["O", "12i", 0.0545, 0.4343, 0.6557]], "relaxed_in": "r²SCAN", "starting_structure": "a measured one from the Crystallography Open Database", "slab": {"atoms": 160, "thickness_A": 20.3, "surface_cell": {"a": 6.22, "b": 16.34, "gamma": 90.0}}}, "ground_state": {"method": "r²SCAN", "program": "dft", "energy_above_hull_meV_per_atom": 0, "magnetic_order": "none"}, "notes_on_the_results": {"notes": ["More than 3.5 Å below the face, neighbouring atoms move 0.5 Å against each other as the slab relaxes, so it may no longer be a piece of this crystal. So its figures are unreliable, and none is given as a value."], "on_the_method": {"known_error": "None applies, since it gives no value."}}, "run_times": {"this_property": ["The learned potential PET-OMat, first guess at the structure, which DFT may not use (32 atoms): 13 s on 4 vCPUs (Intel Xeon).", "The learned potential PET-OMat, screening and relaxations of candidate slabs, 4 runs: from 3.1 min (at most 128 atoms, 1 face) to 12 min (at most 128 atoms, 9 faces) on 16 vCPUs, summing to 30 min.", "r²SCAN relaxation in a fixed cell, 6 runs (cell with vacuum): from 1.9 min (64 atoms, 6 k-points, 5 steps) to 49 min (192 atoms, 4 k-points, 7 steps) on 16 vCPUs, summing to 2.1 h.", "r²SCAN single point, 7 runs (cell with vacuum): from 61 s (64 atoms, 8 k-points) to 16 min (160 atoms, 8 k-points) on 16 vCPUs, summing to 33 min.", "r²SCAN single point, 4 runs: from 28 s (32 atoms, 32 k-points) to 2.7 min (32 atoms, 48 k-points) on 4 vCPUs (Intel Xeon), summing to 6.9 min.", "r²SCAN single point with band energies, 3 runs (cell with vacuum): from 7.8 min (96 atoms, 8 k-points, bands at 14 k-points) to 44 min (160 atoms, 8 k-points, bands at 14 k-points) on 16 vCPUs, summing to 77 min.", "r²SCAN single point with band energies, 2 runs (32 atoms, bands at 1 k-point): 20 s (18 k-points) and 23 s (32 k-points) on 4 vCPUs (Intel Xeon).", "HSE06 single point with band energies (32 atoms, 18 k-points, bands at 2 k-points): 62 s on 16 vCPUs (AMD EPYC).", "HSE06 single point (128 atoms, 2 k-points, cell with vacuum): 28 min on 32 vCPUs (AMD EPYC).", "HSE06 single point (64 atoms, 2 k-points, cell with vacuum): 11 min on 16 vCPUs (Intel Xeon).", "Together these used 89 vCPU-hours.", "These runs were for 3 cuts of its faces together."]}}